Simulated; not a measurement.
{"formula": "CaIr2Sb2", "space_group": "P4/nmm", "property": "orbital make-up of the electronic states", "method": {"name": "r²SCAN, with Löwdin's projections of the states", "program": "our DFT code", "known_error": "In our tests on 61 crystals, our DFT code and VASP agreed within 0.05 eV on a centre and 1 point on a share nine times in ten, but another choice of orbitals often changes a share by 10 to 60% of itself, and typically moves a centre by 0.1 eV, or by 0.3 for an early metal's d and 0.7 for a metal's p."}, "notes": ["Our DFT code projects the states on free atoms' orbitals, made orthogonal by Löwdin's method, and our own script averages over energy, so counts and shares are approximate.", "A shell's centre is the mean energy of the middle 80% of its filled states, over all its element's atoms, and its marks are the means around their 10% and 90% points. Its count includes its share of the bonds, so a formally empty shell has one too.", "Energies are from the Fermi level, and states are counted down to −12 eV, or −17 for Sb 5s and Sb 5p. A shell may have gaps between its marks, so its centre is a mean and needn't be a level. Weight in a distant band can pull a mark far out, and the centre too.", "Densities of states are of both spins, and are converged to about 5%, except beside narrow peaks and in dips. Those at the Fermi level are averaged over about 0.1 eV, so beside a steep edge they take in its tail.", "The rest of the states lies in shells that aren't named, such as most elements' outer s, or in no orbital, as between the atoms. Most metals' empty p shells aren't projected on, so their neighbours' counts and shares take in part of that weight.", "The empty d shell of Ca is projected on for the shares, and not for the counts.", "The d shell of Ca is wide enough to take in part of the neighbours' states, so its weight at the Fermi level can be too high.", "These states are calculated without spin–orbit coupling, which would split Ir 5d and Sb 5p."], "values": {"filled_shells": {"Ir 5d": {"electrons_per_atom": 8.3, "centre_eV": -3.1, "lower_mark_eV": -5.4, "upper_mark_eV": -1.4}, "Sb 5s": {"electrons_per_atom": 1.6, "centre_eV": -10.62, "lower_mark_eV": -12.3, "upper_mark_eV": -5.0}, "Sb 5p": {"electrons_per_atom": 3.5, "centre_eV": -4.5, "lower_mark_eV": -7.0, "upper_mark_eV": -1.0}}, "states_at_the_fermi_level_per_eV_per_atom": 0.4, "mean_states_per_eV_per_atom_in_ranges_from_the_fermi_level": {"−1.5 to 0 eV": 0.46, "−0.3 to 0 eV": 0.36, "0 to 0.3 eV": 0.57, "0 to 1.5 eV": 0.43}, "shares_at_the_fermi_level_percent": {"Ir 5d": 45, "Sb 5p": 28, "Ca 3d": 14, "Sb 5s": 3, "the rest": 10}, "states_at_the_fermi_level_per_eV_per_atom_of_its_element": {"Ca 3d": 0.27, "Ir 5d": 0.46, "Sb 5s": 0.03, "Sb 5p": 0.29}}, "structure": {"origin_choice": 2, "cell": {"a": 4.433, "c": 10.822}, "sites": [["Ca", "2c", 0.25, 0.25, 0.2452], ["Ir", "2a", 0.75, 0.25, 0], ["Ir", "2c", 0.25, 0.25, 0.6274], ["Sb", "2b", 0.75, 0.25, 0.5], ["Sb", "2c", 0.25, 0.25, 0.8648]], "relaxed_in": "r²SCAN", "starting_structure": "a calculated one from the Alexandria database"}, "ground_state": {"method": "r²SCAN", "program": "our DFT code", "energy_above_hull_meV_per_atom": 78, "magnetic_order": "none"}, "notes_on_the_results": {"notes": ["Within 1.5 eV of the Fermi level the density of states, per eV and atom and averaged over about 0.1 eV, is highest (0.78) at +0.35 eV. It stays above half of that from −0.08 to +0.72 eV. Within 1.5 eV of the Fermi level it is lowest (0.23) at +1.10 eV."]}, "run_times": {"this_property": ["Our DFT code, r²SCAN single point with density of states, 2 runs (10 atoms, 256 k-points, 1,350-point k-mesh for the density of states): 20 to 22 s each on 16 vCPUs (AMD EPYC).", "Of these, the runs added for the analysis of the shells (methods run: r²SCAN) used 5.3 vCPU-minutes.", "Of these, the runs added for the analysis of the Fermi level (methods run: r²SCAN) used 5.9 vCPU-minutes.", "A calculation may also rest on runs that weren't added for it."]}}